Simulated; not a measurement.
{"formula": "MgTiWO6", "space_group": "P-31c", "property": "spin–orbit splittings at the band edges", "method": {"name": "r²SCAN with spin–orbit coupling", "program": "dft", "known_error": "In our tests on 11 semiconductors with no atom heavier than tellurium, r²SCAN's split-off energies were typically 5% under the measured ones (in Carrier and Wei, arXiv:cond-mat/0403409), while its gaps are usually too narrow, and its spin splittings have had only one test against measurement (Sakano et al., arXiv:1205.3005)."}, "notes": ["The bands, and so the gap, were made self-consistent with spin–orbit coupling, with no atom moved.", "The crystal has an inversion, which with time reversal keeps every level twofold, so no band's spins are split.", "Coordinates of k are in the reciprocal axes of the conventional cell.", "The remaining notes are on the crystal's structure and ground state.", "In a wide-gap oxide of Ti, V, Nb, Ta, Mo or W, the gap in r²SCAN is typically 0 to 15% below the measured edge of absorption, by our tests."], "values": {"r²SCAN_gap_without_the_coupling_eV": 3.34, "r²SCAN_gap_with_the_coupling_eV": 3.29, "valence_top_at": "near k = (0.19, 0, 0)", "conduction_bottom_at": "near k = (0.42, 0, 0)", "valence_spin_splitting_meV": 0, "valence_spin_splitting_coefficient_α_eV_Å": 0, "conduction_spin_splitting_meV": 0, "conduction_spin_splitting_coefficient_α_eV_Å": 0}, "structure": {"cell": {"a": 5.034, "c": 9.008}, "sites": [["Mg", "2b", 0, 0, 0], ["Ti", "2c", "1/3", "2/3", 0.25], ["W", "2d", "2/3", "1/3", 0.25], ["O", "12i", 0.0059, 0.3557, 0.6345]], "relaxed_in": "r²SCAN", "starting_structure": "a calculated one from the Alexandria database"}, "ground_state": {"method": "r²SCAN", "program": "dft", "energy_above_hull_meV_per_atom": 83, "magnetic_order": "none"}, "notes_on_the_results": {"notes": ["Without the coupling, neither edge is a threefold level that lies clear of the other bands, so no split-off energy is given."]}, "run_times": {"this_property": ["r²SCAN+SOC single point with band energies (18 atoms, 48 k-points, with a search for the band edges over many further k-points): 13 s on 16 vCPUs (AMD EPYC)."]}}